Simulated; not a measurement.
{"formula": "HfNbSn", "space_group": "I4mm", "property": "optical response and colour of a metal", "method": {"name": "r²SCAN", "program": "dft", "known_error": "In our tests on 21 metals, its reflectance near 633 nm missed the measured one by 4 percentage points in the median, but by 19 to 28 in copper, TiN and AuAl₂, and in an earlier test by 38 in VN."}, "notes": ["The spectrum is that of independent particles, without local fields or spin–orbit coupling. The free electrons' damping isn't calculated, but taken as 0.1 eV. The transitions between bands are smeared by 0.1 eV, and their lifetimes, which would smooth peaks and dips, are left out.", "A reflectance is a flat surface's at normal incidence, and the colour is that of its mirror reflection in daylight. They and ε are means over polarisations. The film is free-standing and has that mean ε, and the sunlight is AM1.5G. The sphere is far smaller than the wavelength, and a value for a range is a mean over photon energy.", "These are the figures of the magnetic order that is given, and can change much with that order. The plasma energy and colour can be far off if the moments are false.", "The lowest plasmon is taken as the first energy at which ε₁ rises through zero with an ε₂ under 2, or under 5 if that zero is sharp. The strongest peak of energy loss can lie far higher. Over 8 eV ε₁ often grazes zero, so the plasmon can be many eV wide, and another zero could have counted. Its energy hasn't been tested against measurement.", "The remaining notes are on the crystal's structure and ground state.", "r²SCAN can give a metal moments that are too large, or that the real one lacks, and can choose the wrong order."], "caution": "The crystal's structure or ground state is in some doubt; see the notes after the results.", "structure": {"cell": {"a": 3.627, "c": 9.291}, "sites": [["Hf", "2a", 0, 0, 0], ["Nb", "2a", 0, 0, 0.3338], ["Sn", "2a", 0, 0, 0.6736]], "relaxed_in": "r²SCAN", "starting_structure": "a calculated one from the Alexandria database"}, "values": {"unscreened_plasma_energy_of_free_electrons_eV": 2.26, "least_unscreened_plasma_energy_over_polarisations_eV": 1.59, "polarisation_of_plasmon_and_onset": "across c", "lowest_plasmon_eV": 17.88, "interband_onset_eV": null, "reflectance_percent": {"450 nm": 52, "550 nm": 51, "633 nm": 53, "650 nm": 54}, "permittivity_at_633_nm": {"ε1": 6.8, "ε2": 24}, "interband_ε2": {"0.5 eV": 35, "0.75 eV": 32, "1 eV": 33, "1.25 eV": 35, "1.5 eV": 28, "2 eV": 23, "3 eV": 20, "5 eV": 11}, "colour_CIELAB": {"L*": 77, "a*": 2, "b*": 0, "C*": 2}, "sunlight_absorbed_by_an_opaque_piece_percent": 46, "daylight_through_a_10_nm_film_percent": 20, "width_of_hyperbolic_range_eV": 0.0, "absorption_of_a_small_sphere_in_water_um2_per_um3": {"400 to 700 nm": 11, "700 to 1350 nm": 3.7}, "mean_interband_ε2_from_800_to_2500_nm": 33}, "ground_state": {"method": "r²SCAN", "program": "dft", "energy_above_hull_meV_per_atom": 94, "magnetic_order": "antiferromagnetic", "kind_of_order_is_decided_in_this_method": false}, "notes_on_the_results": {"notes": ["The free electrons' plasma energy is 2.26 eV (2.5 across c and 1.6 along c). The plasmon is given for light polarised across c, where the crystal conducts best. That polarisation's ε₁ first rises through zero at 0.33 eV, but with an ε₂ of 47 that is too damped to count as a plasmon. The lowest zero that is sharp, or has little loss, is the plasmon at 17.88 eV.", "Up to 8 eV, the mean ε₂ of the transitions between bands has a local peak of 36 at 1.2 eV. For light polarised across c, the ε₂ of the transitions between bands is already over 1 at 0.3 eV, the lowest energy that is looked at, so no onset is given. A clear window, in which it stays under 1 just above the plasmon, is looked for only where the plasmon lies under 5 eV.", "The absorption of a small sphere of it in water has no strong, clear peak between 0.5 and 5 eV, but rises to 47 μm² per μm³ by 5 eV. The sphere's plasmon needs ε₁ near −3.5 and a small ε₂.", "From 3.64 eV to 3.70 eV, ε₁ is negative for one polarisation and positive for another. But to count as hyperbolic it has to be larger in size than ε₂ in both, and no such range is 0.05 eV wide. Within that stretch it comes nearest at 3.67 eV, where ε is 0.48 + 17i across c and −0.72 + 20i along c.", "The remaining notes are on the crystal's structure and ground state.", "The crystal lies 94 meV per atom above another structure of this formula, one from Alexandria in space group I4/mmm.", "The magnetic order is undecided, since the lowest states are too close to rank with confidence."]}, "run_times": {"this_property": ["r²SCAN single point with independent-particle optics (6 atoms, 1,944 k-points, 110 bands, k·p interpolation between the k-points, spin-polarised): 96 s on 16 vCPUs (Intel Xeon)."]}}